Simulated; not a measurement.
{"material": "amorphous SiO₂/largely crystalline HfO₂ with an oxide layer of 75% Lu and 25% W", "family": "dipole layers between amorphous silica and largely crystalline hafnia", "design": {"dopant": "W", "codopant": "Lu", "share": 75}, "added_cations_1e14_per_cm2": {"Lu": 5.44, "W": 1.81}, "method": "Learned potentials made this structure. NEP89 quenched the two films, and PET-MAD relaxed them, and then, with every mass set to 25 u, melted the middle of the stack at 5000 K, held it at 3200 K for 4.5 ps, cooled it to 1400 K in 9 ps and then to 100 K, and relaxed it. r²SCAN at 500 eV (PAW, Γ point, dipole correction) then relaxed it for up to 12 steps, towards 0.12 eV/Å. Atoms tagged 0 stayed where the potentials put them, and those tagged 2 moved as one body. The undoped stacks' and crystalline oxides' values were calculated beforehand in the DFT code, with the same PAW files. A threshold shift is the vacuum step of a blank, which is the same stack with a layer of HfO₂, less this stack's.", "check_against_measurements": "This method missed its check: for six elements, differences between mean shifts were 0.32 V off, where 0.25 was allowed and predicting no change gives 0.44. That supports a large change's direction, and not its size. The other quantities are unchecked. No measured shift was compared for Lu. No measured shift was compared for W.", "limits": "There is no silicon channel, gate metal or fixed charge, and the layer was put at the interface by hand. The potentials have no explicit long-range electrostatics. PET-MAD's energies favour large dipoles more than r²SCAN's do, so it probably exaggerates differences between layers. The slab's free faces can set its gap. The melt's height is fixed by an assumed volume for each oxide, which the added thickness mostly repeats.", "note": "This is one small glass. Its step scatters from glass to glass by 0.6 to 1.2 V, depending on the layer, so only the mean of many is a prediction. A state's shares are as the DFT code divides it among the atoms, and another division would give other shares.", "zero_of_the_shifts": "The blank only adds HfO₂ to HfO₂, which should shift nothing, yet its vacuum step lies 0.26 ± 0.05 V from that of the stack with no layer, for an unknown cause. So the zero of these shifts is unsure by about that much, and those from the blank were mostly more negative than the measured ones. This layer's mean shift is negative from the blank and positive from the stack with no layer, so the calculation doesn't show which way it moves a threshold.", "threshold_shift_of_all_cells_V": {"mean": -0.104, "standard_error": 0.07, "cells": 127, "mean_from_the_stack_with_no_layer": 0.164}, "r2SCAN": {"vacuum_step_hafnia_less_silica_eV": -1.538, "slab_gap_eV": 3.09, "highest_filled_state_shares": {"O": 0.93, "Si": 0.04, "Hf": 0.0, "Lu": 0.03, "W": 0.0}, "lowest_empty_state_shares": {"O": 0.43, "Si": 0.0, "Hf": 0.03, "Lu": 0.01, "W": 0.53}, "threshold_shift_V": 0.172, "largest_force_left_eV_per_angstrom": 0.082, "dopants": {"Lu": {"effective_coordination_number": 5.5, "oxygen_bond_angstrom": 2.197, "share_of_its_oxygens_on_Si": 0.41, "share_of_its_oxygens_on_Hf": 0.59}, "W": {"effective_coordination_number": 4.1, "oxygen_bond_angstrom": 1.797, "share_of_its_oxygens_on_Si": 0.22, "share_of_its_oxygens_on_Hf": 0.67}}, "Si_O_Si_bridges": 39, "oxygens_on_one_Si": 18, "O_O_bonds": 0}, "structure_from_the_learned_potentials": {"cell_angstrom": [10.5, 10.5, 30.0], "elements": "O O O O O Si Si O Si Si Si Si O O O O O O Si O O O Si O Si Si O Si Si O O O O O O Si O O O O Si O O O O Si Si Si O O O Si Si Si O O O O O O O Si O O O Si O O Si Si O O Hf O O O Hf Hf O O O O Hf O O Hf O O Hf O Hf O O O Hf O O O O O Hf Hf O O O O O O O Hf O O O O O O O Hf Hf Hf Hf O O O O O Hf O O Hf Hf O O Hf Hf O O Hf Hf O Hf Hf O O O Lu O O O O Lu Lu O Lu Lu W O Lu O O O O O O O W O", "tags": "00011101110100101100001110110011101000110001010010101100001001111000111112211211212111211122221112222112222221121112112221112222221211211211122111111111111111111111111", "positions_angstrom": [[0.65, 7.372, 8.847], [7.923, 1.244, 9.076], [8.606, 9.774, 6.063], [0.887, 1.381, 18.845], [2.719, 10.453, 11.234], [7.759, 6.701, 10.249], [7.054, 9.508, 6.505], [6.545, 7.45, 11.02], [8.208, 2.79, 9.426], [5.263, 7.225, 11.962], [3.577, 5.791, 7.438], [2.952, 8.92, 11.672], [9.646, 9.429, 8.37], [1.666, 3.479, 5.511], [9.024, 7.684, 10.371], [0.365, 2.667, 7.609], [0.347, 1.19, 11.462], [1.573, 5.984, 11.212], [6.63, 6.561, 7.241], [2.725, 1.775, 7.132], [2.504, 6.864, 6.838], [7.392, 6.573, 8.685], [7.819, 9.884, 18.984], [0.88, 3.613, 12.184], [8.213, 4.384, 12.311], [6.426, 0.661, 8.813], [5.711, 0.615, 10.259], [10.286, 2.7, 11.526], [10.016, 9.482, 6.802], [9.395, 3.806, 5.738], [9.687, 3.024, 10.028], [8.127, 5.26, 10.9], [1.983, 9.793, 15.362], [0.58, 0.2, 6.619], [6.729, 4.126, 12.883], [1.262, 1.297, 7.622], [8.175, 3.65, 8.051], [7.003, 2.709, 5.812], [6.939, 2.935, 10.509], [2.886, 7.992, 10.315], [0.353, 3.848, 6.462], [1.536, 0.612, 9.05], [5.041, 6.431, 7.529], [4.539, 2.626, 11.609], [3.737, 4.37, 6.692], [1.168, 8.807, 14.347], [5.783, 1.675, 6.121], [3.136, 2.977, 6.127], [6.426, 1.208, 12.765], [4.432, 2.27, 5.394], [8.407, 6.568, 15.749], [7.929, 3.869, 6.464], [2.799, 6.346, 10.296], [1.256, 0.222, 10.582], [6.676, 9.743, 8.078], [6.801, 7.912, 6.336], [5.627, 1.62, 7.755], [6.175, 0.134, 5.679], [4.451, 8.604, 12.236], [0.434, 5.36, 7.079], [0.163, 8.031, 6.386], [10.168, 8.446, 9.552], [0.455, 9.318, 10.627], [4.926, 4.153, 14.788], [1.873, 8.691, 12.882], [0.928, 6.899, 7.292], [2.892, 5.455, 8.869], [7.207, 5.324, 6.354], [5.891, 1.89, 11.279], [3.39, 4.507, 15.092], [4.283, 6.087, 11.135], [8.898, 2.896, 12.368], [1.463, 0.241, 20.468], [1.511, 0.118, 22.593], [10.256, 8.223, 24.604], [6.856, 6.229, 20.915], [1.346, 6.64, 16.662], [3.258, 1.534, 23.077], [3.309, 3.987, 20.74], [1.118, 9.051, 19.436], [6.76, 0.164, 24.548], [4.693, 6.994, 18.772], [10.256, 6.783, 23.08], [8.077, 1.004, 18.857], [5.086, 3.994, 18.663], [8.544, 5.207, 20.535], [5.007, 7.897, 22.79], [6.48, 9.539, 19.818], [2.877, 8.044, 19.451], [3.86, 9.741, 18.651], [5.008, 9.37, 24.178], [8.519, 5.369, 22.594], [3.258, 0.165, 24.55], [8.505, 7.895, 22.792], [3.629, 2.708, 19.156], [3.163, 1.352, 20.772], [10.228, 6.569, 20.908], [6.754, 8.223, 24.606], [5.007, 2.649, 22.786], [6.759, 5.414, 24.549], [5.008, 4.12, 24.177], [1.607, 5.008, 20.376], [3.162, 1.5, 17.408], [10.261, 5.414, 24.554], [3.258, 5.415, 24.551], [3.259, 8.225, 24.604], [8.519, 0.117, 22.594], [1.51, 5.367, 22.594], [10.26, 0.163, 24.551], [8.731, 8.491, 15.833], [3.178, 9.276, 20.977], [8.508, 2.646, 22.791], [10.3, 7.869, 17.139], [3.33, 5.802, 16.233], [2.028, 3.92, 18.594], [1.507, 7.896, 22.793], [2.457, 3.328, 15.52], [3.455, 10.177, 16.642], [3.256, 6.785, 23.079], [6.755, 6.784, 23.08], [1.508, 9.37, 24.179], [9.672, 3.096, 17.632], [6.818, 1.505, 15.805], [7.847, 3.569, 19.615], [5.013, 0.122, 22.593], [10.26, 2.973, 24.601], [8.508, 9.369, 24.179], [6.756, 2.974, 24.603], [1.511, 2.646, 22.79], [1.51, 4.119, 24.178], [10.084, 7.724, 19.218], [3.26, 2.974, 24.603], [8.833, 6.102, 18.706], [9.614, 2.266, 19.487], [6.757, 1.536, 23.078], [1.418, 6.502, 18.854], [3.14, 6.559, 20.862], [8.511, 4.119, 24.178], [4.804, 10.395, 20.352], [9.01, 9.204, 19.832], [9.012, 4.974, 17.044], [10.259, 1.533, 23.077], [5.009, 5.37, 22.592], [0.378, 4.963, 16.299], [9.017, 5.311, 13.375], [6.706, 2.657, 17.977], [7.232, 9.506, 14.638], [4.589, 0.259, 14.925], [5.07, 8.72, 16.391], [10.288, 1.189, 21.055], [4.605, 4.425, 12.588], [0.81, 5.471, 13.032], [1.216, 7.205, 14.767], [4.972, 5.385, 20.367], [6.895, 5.285, 14.684], [4.603, 7.112, 16.969], [7.447, 4.037, 16.418], [1.248, 2.765, 17.063], [2.849, 5.132, 13.693], [2.786, 8.057, 17.219], [10.329, 3.969, 20.448], [7.896, 9.256, 17.475], [5.616, 6.486, 13.326], [5.338, 1.521, 19.319], [5.942, 6.183, 16.421], [6.285, 0.514, 14.475], [10.09, 9.154, 14.505]]}, "structure_after_r2SCAN": {"cell_angstrom": [10.5, 10.5, 30.0], "elements": "O O O O O Si Si O Si Si Si Si O O O O O O Si O O O Si O Si Si O Si Si O O O O O O Si O O O O Si O O O O Si Si Si O O O Si Si Si O O O O O O O Si O O O Si O O Si Si O O Hf O O O Hf Hf O O O O Hf O O Hf O O Hf O Hf O O O Hf O O O O O Hf Hf O O O O O O O Hf O O O O O O O Hf Hf Hf Hf O O O O O Hf O O Hf Hf O O Hf Hf O O Hf Hf O Hf Hf O O O Lu O O O O Lu Lu O Lu Lu W O Lu O O O O O O O W O", "tags": "00011101110100101100001110110011101000110001010010101100001001111000111112211211212111211122221112222112222221121112112221112222221211211211122111111111111111111111111", "positions_angstrom": [[0.65, 7.372, 8.847], [7.923, 1.244, 9.076], [8.606, 9.774, 6.063], [0.801, 1.298, 18.792], [2.721, 10.471, 11.228], [7.777, 6.701, 10.244], [7.054, 9.508, 6.505], [6.571, 7.431, 11.04], [8.207, 2.789, 9.418], [5.268, 7.244, 11.955], [3.577, 5.791, 7.438], [2.968, 8.935, 11.636], [9.646, 9.429, 8.37], [1.666, 3.479, 5.511], [9.03, 7.696, 10.371], [0.365, 2.667, 7.609], [0.355, 1.204, 11.469], [1.613, 5.996, 11.225], [6.63, 6.561, 7.241], [2.725, 1.775, 7.132], [2.504, 6.864, 6.838], [7.392, 6.573, 8.685], [7.786, 9.863, 18.911], [0.837, 3.64, 12.192], [8.202, 4.384, 12.291], [6.426, 0.661, 8.813], [5.712, 0.621, 10.259], [10.268, 2.703, 11.523], [10.016, 9.482, 6.802], [9.395, 3.806, 5.738], [9.684, 3.019, 10.023], [8.166, 5.261, 10.883], [2.026, 9.797, 15.315], [0.58, 0.2, 6.619], [6.705, 4.17, 12.836], [1.262, 1.297, 7.622], [8.175, 3.65, 8.051], [7.003, 2.709, 5.812], [6.94, 2.946, 10.495], [2.889, 8.01, 10.276], [0.353, 3.848, 6.462], [1.536, 0.612, 9.05], [5.041, 6.431, 7.529], [4.539, 2.641, 11.586], [3.737, 4.37, 6.692], [1.193, 8.822, 14.312], [5.783, 1.675, 6.121], [3.136, 2.977, 6.127], [6.437, 1.235, 12.747], [4.432, 2.27, 5.394], [8.408, 6.598, 15.68], [7.929, 3.869, 6.464], [2.812, 6.366, 10.28], [1.255, 0.233, 10.583], [6.676, 9.743, 8.078], [6.801, 7.912, 6.336], [5.627, 1.62, 7.755], [6.175, 0.134, 5.679], [4.474, 8.64, 12.184], [0.434, 5.36, 7.079], [0.163, 8.031, 6.386], [10.174, 8.454, 9.551], [0.459, 9.326, 10.63], [4.943, 4.164, 14.772], [1.902, 8.679, 12.854], [0.928, 6.899, 7.292], [2.892, 5.455, 8.869], [7.207, 5.324, 6.354], [5.893, 1.902, 11.266], [3.413, 4.494, 15.121], [4.293, 6.114, 11.118], [8.876, 2.891, 12.356], [1.44, 0.21, 20.429], [1.488, 0.044, 22.57], [10.232, 8.15, 24.58], [6.838, 6.184, 20.897], [1.35, 6.619, 16.644], [3.235, 1.461, 23.054], [3.294, 3.955, 20.713], [1.07, 8.98, 19.493], [6.736, 0.091, 24.525], [4.685, 6.998, 18.773], [10.233, 6.709, 23.057], [8.054, 0.98, 18.818], [5.071, 3.992, 18.632], [8.522, 5.154, 20.515], [4.983, 7.824, 22.767], [6.427, 9.515, 19.709], [2.841, 8.014, 19.453], [3.769, 9.746, 18.658], [4.984, 9.297, 24.155], [8.495, 5.296, 22.571], [3.234, 0.092, 24.526], [8.481, 7.822, 22.769], [3.625, 2.697, 19.133], [3.14, 1.32, 20.735], [10.199, 6.522, 20.884], [6.73, 8.15, 24.583], [4.984, 2.575, 22.763], [6.736, 5.34, 24.526], [4.984, 4.047, 24.154], [1.576, 4.964, 20.35], [3.104, 1.479, 17.424], [10.237, 5.341, 24.53], [3.234, 5.342, 24.528], [3.235, 8.152, 24.581], [8.495, 0.044, 22.571], [1.486, 5.294, 22.571], [10.236, 0.09, 24.528], [8.751, 8.506, 15.782], [3.183, 9.23, 20.972], [8.484, 2.573, 22.768], [10.285, 7.837, 17.118], [3.34, 5.802, 16.234], [1.959, 3.855, 18.603], [1.484, 7.822, 22.77], [2.532, 3.298, 15.598], [3.449, 10.189, 16.63], [3.233, 6.712, 23.056], [6.732, 6.711, 23.057], [1.484, 9.297, 24.156], [9.609, 3.134, 17.649], [6.957, 1.548, 15.754], [7.793, 3.491, 19.694], [4.989, 0.048, 22.57], [10.236, 2.9, 24.578], [8.485, 9.296, 24.156], [6.732, 2.901, 24.579], [1.487, 2.572, 22.766], [1.487, 4.046, 24.155], [10.048, 7.678, 19.19], [3.236, 2.9, 24.58], [8.824, 6.032, 18.675], [9.585, 2.229, 19.485], [6.733, 1.463, 23.055], [1.397, 6.459, 18.818], [3.104, 6.514, 20.844], [8.488, 4.046, 24.155], [4.776, 10.371, 20.314], [8.949, 9.146, 19.764], [9.023, 5.005, 16.967], [10.236, 1.459, 23.054], [4.985, 5.297, 22.569], [0.4, 4.94, 16.231], [8.996, 5.295, 13.38], [6.726, 2.679, 17.97], [7.244, 9.526, 14.594], [4.649, 0.338, 14.984], [5.056, 8.767, 16.426], [10.265, 1.135, 21.031], [4.567, 4.436, 12.572], [0.803, 5.498, 13.045], [1.219, 7.23, 14.757], [4.95, 5.37, 20.334], [6.881, 5.319, 14.651], [4.592, 7.14, 16.972], [7.422, 4.098, 16.415], [1.19, 2.721, 17.038], [2.817, 5.095, 13.733], [2.77, 8.05, 17.21], [10.304, 3.923, 20.452], [7.882, 9.276, 17.39], [5.563, 6.522, 13.34], [5.317, 1.496, 19.262], [5.941, 6.254, 16.386], [6.332, 0.558, 14.466], [10.123, 9.201, 14.483]]}, "run_times": ["melt and quench of 2 cells with the learned potential PET-MAD, 64 runs (167 atoms): 3,317 to 6,830 s each on 4 vCPUs (AMD EPYC).", "r²SCAN relaxation, 128 runs (167 atoms): 148 to 882 s each on 16 vCPUs (AMD EPYC, Intel Xeon).", "HSE06 single point, 4 runs (167 atoms): 535 to 853 s each on 16 vCPUs (AMD EPYC, Intel Xeon)."]}